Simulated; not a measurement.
{"formula": "Cu5IrCl12", "space_group": "C2/m", "property": "magnetic ground state among collinear orders", "method": {"name": "r²SCAN+U+rVV10 (U = 3 eV on Cu)", "program": "dft", "known_error": "It can choose the wrong order, or give one to a crystal that really has none, and on three antiferromagnets of divalent Cu in our tests, r²SCAN with a U made the strongest coupling 1.3 to 1.9 times the measured one. Its competing phases and elements may have used any of our builds. Put on one zero, their energies agreed within 0.13 meV per atom in nine of ten, but about one magnetic run in fifty ended in another state."}, "notes": ["The moments are spins alone, and a site's is that within a sphere whose radius is about 0.4 of its atom's shortest bond.", "A label such as Cu1 counts that element's sites, in the structure's order.", "The values with spin–orbit coupling rest on a further run, with no atom moved and the spins started along c. All the others leave it out."], "caution": "Some of these results are doubtful; see the notes after them.", "values": {"magnetic_order": "ferromagnetic", "kind_of_order_is_decided_in_this_method": false, "net_moment_μB_per_formula_unit": 4.0, "magnetisation_T": 0.13, "site_moments_μB": {"Cu1": 0.58, "Cu2": 0.57, "Cu3": 0.31, "Ir": 0.07, "Cl1": 0.08, "Cl2": 0.16, "Cl3": 0.04, "Cl4": 0.16}, "spin_polarisation_at_fermi_level_percent": -100, "whole_band_gap_of_the_insulating_spin_eV": 2.52, "with_spin_orbit": {"sizes_of_spin_moments_μB": {"Cu": {"from": 0.31, "to": 0.58}, "Cl": {"from": 0.04, "to": 0.16}}, "net_spin_moment_μB_per_formula_unit": 3.98}, "without_it_on_the_same_k_points": {"sizes_of_spin_moments_μB": {"Cu": {"from": 0.31, "to": 0.58}, "Cl": {"from": 0.04, "to": 0.16}}, "net_spin_moment_μB_per_formula_unit": 4.0}, "list_of_orders": [{"order": "parallel spins", "energy_meV_per_magnetic_atom": 0}, {"order": "spins opposed in none of the Cu1–Cu2 pairs at 3.37 Å, all of the Cu3–Cu3 pairs at 3.64 Å and none of the Cu2–Cu3 pairs at 6.01 Å", "energy_meV_per_magnetic_atom": 2.5}, {"order": "spins opposed in none of the Cu1–Cu2 pairs at 3.37 Å, none of the Cu3–Cu3 pairs at 3.64 Å and all of the Cu2–Cu3 pairs at 6.01 Å", "energy_meV_per_magnetic_atom": 2.6}, {"order": "spins opposed in all of the Cu1–Cu2 pairs at 3.37 Å, none of the Cu3–Cu3 pairs at 3.64 Å and none of the Cu2–Cu3 pairs at 6.01 Å", "energy_meV_per_magnetic_atom": 3.4}]}, "structure": {"cell": {"a": 6.468, "b": 10.115, "c": 11.681, "beta": 102.97}, "sites": [["Cu", "2a", 0, 0, 0], ["Cu", "4g", 0, 0.3332, 0], ["Cu", "4h", 0, 0.1671, 0.5], ["Ir", "2d", 0, 0.5, 0.5], ["Cl", "4i", 0.1455, 0, 0.3954], ["Cl", "4i", 0.3296, 0, 0.8807], ["Cl", "8j", 0.0885, 0.335, 0.3787], ["Cl", "8j", 0.1686, 0.1667, 0.1197]], "relaxed_in": "r²SCAN+U+rVV10 (U = 3 eV on Cu)", "starting_structure": "a calculated one from the Alexandria database"}, "ground_state": {"method": "r²SCAN+U+rVV10", "program": "dft", "energy_above_hull_meV_per_atom": 10}, "notes_on_the_results": {"notes": ["By their coarse meshes of k-points, the list's energies can be several meV off.", "The polarisation is averaged over about 0.1 eV, and is negative since it favours the minority spin.", "The magnetic order is undecided, since the lowest states are too close to rank with confidence. One of them has opposed spins and no net moment, and the values are for another.", "This is the lowest state found from 20 collinear starts. The list's distances and energies, per Cu, are from rougher runs with fewer k-points, on the structure relaxed from parallel spins. With the two compared states relaxed and with the full k-points, the best other state lies 2.4 meV per Cu higher. The list leaves out further states, from +3.9 up.", "The electrons with a U may settle in several states, and this is the lowest that a search found in this cell.", "It is a half-metal, with its gap in the majority spin.", "The crystal comes out as a metal with its U, which suits insulators: a U favours moments, and an order of charges or orbitals that would open a gap can be missed."]}}